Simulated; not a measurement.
{"formula": "Y6BiP3Se2", "space_group": "C2/m", "property": "Bader charges", "method": {"name": "r²SCAN, with Bader's analysis of the density", "program": "our DFT code", "known_error": "In our tests on over 100 crystals, our DFT code's and VASP's mean charges of an element differed by 0.01 e in the median, and by about 0.3 e at most, in perchlorates, where our DFT code's match a calculation with all the electrons."}, "notes": ["Sites are numbered by element in the order of the structure's list, and are given only where an element's atoms differ by 0.05 e or more.", "A Bader charge is not an oxidation state: in a salt it's usually smaller, and in an alloy it also counts how the atoms share the space.", "Our own script averages the atoms' charges, and gives any maximum of the density on a bond between two like atoms of a non-metal or metalloid to those atoms.", "Electrons between the atoms, as in an electride, count as an atom's unless the density has a maximum there.", "The values leave out spin–orbit coupling."], "structure": {"cell": {"a": 18.001, "b": 4.088, "c": 8.286, "beta": 104.27}, "sites": [["Y", "4i", 0.1627, 0, 0.5944], ["Y", "4i", 0.1742, 0, 0.0737], ["Y", "4i", 0.4961, 0, 0.2692], ["Bi", "2a", 0, 0, 0], ["P", "2c", 0, 0, 0.5], ["P", "4i", 0.3332, 0, 0.1689], ["Se", "4i", 0.3312, 0, 0.6634]], "relaxed_in": "r²SCAN", "starting_structure": "a calculated one from the Alexandria database"}, "values": {"mean_charges_e": {"Y": 1.79, "Bi": -1.66, "P": -2.02, "Se": -1.5}, "charges_of_unlike_sites_e": {"Y1": 1.83, "Y2": 1.79, "Y3": 1.75}, "mean_basin_volumes_Å3": {"Y": 15.8, "Bi": 39.9, "P": 31.6, "Se": 33.1}}, "ground_state": {"method": "r²SCAN", "program": "our DFT code", "energy_above_hull_meV_per_atom": 35, "magnetic_order": "none"}, "run_times": {"this_property": ["Our DFT code, r²SCAN single point with Bader charges (12 atoms, 288 k-points): 18 s on 16 vCPUs (AMD EPYC)."]}}